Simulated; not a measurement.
{"material": "W(110) on LaScO₃(010) (orthorhombic perovskite structure)", "family": "metal films on oxides and halides", "design": {"metal": "W(110)", "substrate": "LaScO3(010)"}, "interface": "W(110) on LaScO₃(010) (orthorhombic perovskite structure)", "metal_structure": "bcc", "model": "A clean film on a clean face, at 0 K. It is strained to a common cell with at least six of its atoms to a layer, and never to a smaller one or a multiple of that, even where the two lattices match, so it usually meets the face at many different sites. The work of adhesion is the work to part them, or twice the metal's surface energy if that is less. The contact angle follows from it by the Young–Dupré equation.", "method": "r²SCAN+rVV10 with PAW, in the DFT code. The learned potential PET-MAD searched for the face's reconstruction and the film's placing, and DFT relaxed the lowest that it found, with the ceramic's lower half held and the film's outer layers rigid. There is no dipole correction. The film was laid on two reconstructions. The first is from a search of the face's smallest cell, and the second is the lowest that fits this cell from further searches, of larger cells too. The work is counted from the more stable interface, which is the second, to the lower of the two bare slabs and of the two free films. The structures, the distances and the work before the sides relax are that interface's. The ceramic's surface energy is that of the lowest reconstruction that PET-MAD found in short searches of the face's smallest cell and of larger ones, by r²SCAN+rVV10, with its own PAW datasets and a smooth cutoff centred on 540 eV. It was relaxed on the slab's top, and the underside's share was taken off, so that the value is for a slab with it on both faces. A longer search might lower it. Each material's crystal, the ceramic's surface energy and the metal's were calculated once beforehand, and aren't among this design's timed runs. The crystals are from the DFT code, and a surface energy whose method isn't given above is from the DFT code.", "check_against_measurements": {"summary": "The work of adhesion was compared with published wetting, mostly read at second hand (Harding 1970, Ogino 1973, Li 1992, Gladkikh 2015, and others). Nearly all is of liquid drops, whose works were divided by 0.78, the median ratio of the liquids' measured tensions to the calculated surface energies. On 46 pairs, changes were 0.73 J/m² off, against 0.84 for predicting none, but changes of substrate alone were no better than predicting none, and Fe, Co and Ni on silica came out about 1 J/m² too low. So the least change is supported only for a change of metal. A single contact angle, fitted to all pairs, does better, at 0.60. Pairs that reacted in the laboratory were left out, though some are allowed here, such as Ti on MgO. The angle was not scored, and the height and the barrier are unchecked. Three pairs that were found later, on Y₂O₃ and BaTiO₃, were missed by 0.4 to 0.6 J/m², and leave those figures nearly as they are. Only 16 of the listed crystals were compared, so the rest are unchecked, as are films of Sb, Bi and compounds.", "properties": {"work of adhesion": {"bar": "missed, with an error in a change of 0.73 J/m² where at most 0.45 was allowed, and 73% of signs right where 80% were needed", "least_change_taken_as_resolved": "0.8 J/m²"}}, "failed": {"a work of adhesion's change between two substrates": "an error in a change of 0.68 J/m², against a bar of 0.45 and 0.60 for predicting no change"}}, "warnings": ["This face is polar, so half of its outermost plane was moved to the slab's other side. A real one may be compensated otherwise."], "caution": "Some of these results are doubtful; see the notes after them.", "work_of_adhesion_J_per_m2": 1.46, "work_to_part_J_per_m2": 1.46, "work_to_part_before_sides_relax_J_per_m2": 2.8, "work_to_part_by_PET_MAD_J_per_m2": 0.89, "given_back_as_sides_relax_J_per_m2": {"film": 0.44, "ceramic": 0.9}, "contact_angle_degrees": 129, "metal_surface_energy_J_per_m2": 3.91, "ceramic_surface_energy_mean_of_both_faces_J_per_m2": 1.75, "first_layer_above_highest_ceramic_atom_angstrom": 1.63, "first_layer_to_nearest_ceramic_atom": {"W–Sc": {"least_angstrom": 2.61, "mean_angstrom": 3.41, "film_atoms": 9, "film_atoms_near_the_least": 2, "near_means_within_angstrom": 0.35}, "W–O": {"least_angstrom": 2.03, "mean_angstrom": 2.89, "film_atoms": 9, "film_atoms_near_the_least": 4, "near_means_within_angstrom": 0.35}, "W–La": {"least_angstrom": 3.88, "mean_angstrom": 4.33, "film_atoms": 9, "film_atoms_near_the_least": 3, "near_means_within_angstrom": 0.35}}, "in_the_top_angstrom_of_a_cell_of_the_bare_face": "4 O and 2 Sc, over the 2 cells that the film spans, for the reconstruction under the film", "area_angstrom2": 65.4, "film_principal_strains": [0.0463, -0.0166], "angle_as_laid_between_film_shortest_in_plane_bond_and_face_shortest_repeat_degrees": 45.6, "k_mesh": [3, 3, 1], "electron_barrier_with_HSE06_edges_eV": 2.25, "ceramic_HSE06_gap_on_its_mesh_eV": 5.86, "barrier_range_over_the_middle_atoms_eV": 0.42, "barrier_definition": "The bulk's HSE06 conduction edge, lined up on the electrostatic potential at the slab's middle atoms, less the slab's r²SCAN+rVV10 Fermi level. The range is the span of those atoms' line-ups. That span is between single sites of a thin, relaxed slab, and isn't the mean's error. In 173 test designs the innermost atoms alone moved the mean by at most about 0.25 eV.", "crystals": ["LaScO₃ is indexed in Pnma, with a = 5.776 Å, b = 8.071 Å, c = 5.665 Å, as DFT relaxed it. It started from the Crystallography Open Database's entry 1532823, which PET-MAD relaxed first."], "structure_relaxed_by_PET_MAD": {"cell_angstrom": [[5.665, 5.776, 0.0], [-5.665, 5.776, 0.0], [0.0, 0.0, 35.814]], "elements": ["Sc", "Sc", "O", "O", "O", "O", "La", "La", "La", "La", "O", "O", "O", "O", "O", "O", "O", "O", "Sc", "Sc", "Sc", "Sc", "O", "O", "O", "O", "La", "La", "La", "La", "O", "O", "O", "O", "O", "O", "O", "O", "Sc", "Sc", "Sc", "Sc", "O", "O", "O", "O", "La", "La", "La", "La", "O", "O", "O", "O", "O", "O", "O", "O", "Sc", "Sc", "Sc", "Sc", "O", "O", "O", "O", "La", "La", "La", "La", "O", "O", "O", "O", "O", "O", "O", "O", "Sc", "Sc", "W", "W", "W", "W", "W", "W", "W", "W", "W", "W", "W", "W", "W", "W", "W", "W", "W", "W", "W", "W", "W", "W", "W", "W", "W", "W", "W", "W", "W", "W", "W", "W", "W", "W", "W", "W"], "positions_angstrom": [[2.74, 2.979, 5.5], [2.74, 8.755, 5.5], [1.393, 1.767, 5.837], [1.393, 7.543, 5.837], [1.782, 4.508, 5.894], [-3.883, 4.508, 5.894], [-2.969, 6.034, 7.429], [2.696, 6.034, 7.429], [0.179, 3.242, 7.424], [0.179, 9.017, 7.424], [-2.118, 8.45, 7.278], [-2.118, 2.675, 7.278], [4.959, 5.476, 7.501], [-0.705, 5.476, 7.501], [1.659, 4.567, 9.017], [-4.006, 4.567, 9.017], [1.191, 1.709, 8.992], [1.191, 7.485, 8.992], [-2.798, 8.665, 9.463], [-2.798, 2.889, 9.463], [5.61, 5.791, 9.402], [-0.055, 5.791, 9.402], [-1.674, 6.984, 9.883], [3.99, 6.984, 9.883], [-1.174, 9.847, 9.923], [-1.174, 4.072, 9.923], [2.88, 5.53, 11.47], [-2.785, 5.53, 11.47], [-0.055, 8.411, 11.471], [-0.055, 2.636, 11.471], [2.289, 3.058, 11.447], [2.289, 8.834, 11.447], [-5.114, 5.961, 11.461], [0.55, 5.961, 11.461], [-1.158, 9.844, 13.063], [-1.158, 4.068, 13.063], [-1.675, 6.956, 13.063], [3.99, 6.956, 13.063], [0.0, 0.0, 13.481], [0.0, 5.776, 13.481], [2.832, 2.888, 13.481], [-2.832, 2.888, 13.481], [1.179, 1.678, 13.957], [1.175, 7.46, 13.928], [1.656, 4.567, 13.938], [-4.003, 4.567, 13.927], [-2.888, 6.015, 15.462], [2.754, 6.034, 15.491], [0.065, 3.154, 15.521], [0.068, 8.883, 15.485], [-2.264, 8.443, 15.523], [-2.264, 2.7, 15.523], [5.104, 5.551, 15.522], [-0.541, 5.601, 15.544], [1.709, 4.63, 17.14], [-3.914, 4.658, 17.158], [1.149, 1.715, 17.169], [1.185, 7.476, 17.053], [2.839, 2.891, 17.525], [-2.815, 2.882, 17.536], [-5.682, 5.75, 17.507], [0.022, 5.802, 17.555], [-1.632, 6.985, 18.058], [3.981, 6.95, 18.031], [-1.155, 9.848, 18.024], [-1.095, 4.044, 17.97], [2.936, 5.423, 19.562], [-2.909, 5.582, 19.431], [-0.186, 8.52, 19.74], [0.071, 2.468, 19.533], [2.287, 3.109, 19.519], [2.12, 8.912, 19.508], [-5.132, 5.918, 19.52], [0.676, 6.117, 19.66], [0.855, 9.112, 22.033], [-1.287, 4.024, 20.83], [-1.39, 7.147, 21.386], [3.62, 6.791, 21.356], [2.827, 8.635, 21.381], [-0.196, 5.546, 21.384], [-0.148, 10.193, 23.57], [-1.556, 7.488, 23.341], [2.972, 10.863, 23.814], [-2.076, 12.106, 23.301], [-3.326, 9.577, 23.646], [1.053, 12.757, 23.72], [1.601, 8.172, 23.781], [-5.151, 11.454, 23.897], [-0.791, 14.714, 23.745], [1.348, 10.478, 25.848], [0.09, 7.946, 25.877], [-1.179, 5.391, 25.913], [-0.523, 12.4, 25.82], [-1.773, 9.851, 25.779], [-3.051, 7.311, 25.852], [-2.396, 14.302, 25.852], [-3.627, 11.772, 25.918], [-4.926, 9.198, 25.875], [-0.207, 10.174, 28.079], [-1.466, 7.607, 28.079], [2.94, 10.816, 28.079], [-2.096, 12.1, 28.079], [-3.354, 9.533, 28.079], [1.051, 12.741, 28.079], [1.681, 8.249, 28.079], [-5.243, 11.458, 28.079], [-0.837, 14.667, 28.079], [1.366, 10.495, 30.314], [0.107, 7.928, 30.314], [-1.152, 5.361, 30.314], [-0.522, 12.42, 30.314], [-1.781, 9.854, 30.314], [-3.04, 7.287, 30.314], [-2.41, 14.346, 30.314], [-3.669, 11.779, 30.314], [-4.928, 9.212, 30.314]]}, "structure_relaxed_by_DFT": {"cell_angstrom": [[5.665, 5.776, 0.0], [-5.665, 5.776, 0.0], [0.0, 0.0, 35.814]], "elements": ["Sc", "Sc", "O", "O", "O", "O", "La", "La", "La", "La", "O", "O", "O", "O", "O", "O", "O", "O", "Sc", "Sc", "Sc", "Sc", "O", "O", "O", "O", "La", "La", "La", "La", "O", "O", "O", "O", "O", "O", "O", "O", "Sc", "Sc", "Sc", "Sc", "O", "O", "O", "O", "La", "La", "La", "La", "O", "O", "O", "O", "O", "O", "O", "O", "Sc", "Sc", "Sc", "Sc", "O", "O", "O", "O", "La", "La", "La", "La", "O", "O", "O", "O", "O", "O", "O", "O", "Sc", "Sc", "W", "W", "W", "W", "W", "W", "W", "W", "W", "W", "W", "W", "W", "W", "W", "W", "W", "W", "W", "W", "W", "W", "W", "W", "W", "W", "W", "W", "W", "W", "W", "W", "W", "W", "W", "W"], "positions_angstrom": [[2.74, 2.979, 5.5], [2.74, 8.755, 5.5], [1.393, 1.767, 5.837], [1.393, 7.543, 5.837], [1.782, 4.508, 5.894], [-3.883, 4.508, 5.894], [-2.969, 6.034, 7.429], [2.696, 6.034, 7.429], [0.179, 3.242, 7.424], [0.179, 9.017, 7.424], [-2.118, 8.45, 7.278], [-2.118, 2.675, 7.278], [4.959, 5.476, 7.501], [-0.705, 5.476, 7.501], [1.659, 4.567, 9.017], [-4.006, 4.567, 9.017], [1.191, 1.709, 8.992], [1.191, 7.485, 8.992], [-2.798, 8.665, 9.463], [-2.798, 2.889, 9.463], [5.61, 5.791, 9.402], [-0.055, 5.791, 9.402], [-1.674, 6.984, 9.883], [3.99, 6.984, 9.883], [-1.174, 9.847, 9.923], [-1.174, 4.072, 9.923], [2.88, 5.53, 11.47], [-2.785, 5.53, 11.47], [-0.055, 8.411, 11.471], [-0.055, 2.636, 11.471], [2.289, 3.058, 11.447], [2.289, 8.834, 11.447], [-5.114, 5.961, 11.461], [0.55, 5.961, 11.461], [-1.158, 9.844, 13.063], [-1.158, 4.068, 13.063], [-1.675, 6.956, 13.063], [3.99, 6.956, 13.063], [0.0, 0.0, 13.481], [0.0, 5.776, 13.481], [2.832, 2.888, 13.481], [-2.832, 2.888, 13.481], [1.169, 1.697, 13.937], [1.166, 7.478, 13.902], [1.664, 4.584, 13.914], [-3.996, 4.586, 13.906], [-2.883, 6.021, 15.474], [2.747, 6.048, 15.495], [0.051, 3.165, 15.522], [0.061, 8.892, 15.483], [-2.277, 8.466, 15.511], [-2.283, 2.728, 15.508], [5.092, 5.581, 15.505], [-0.532, 5.63, 15.529], [1.699, 4.623, 17.12], [-3.952, 4.654, 17.123], [1.142, 1.709, 17.166], [1.162, 7.491, 17.058], [2.827, 2.897, 17.516], [-2.829, 2.903, 17.531], [-5.699, 5.753, 17.49], [0.02, 5.796, 17.554], [-1.666, 6.955, 18.017], [3.948, 6.933, 17.982], [-1.156, 9.828, 17.979], [-1.079, 4.015, 17.894], [2.958, 5.421, 19.572], [-2.962, 5.659, 19.466], [-0.164, 8.519, 19.697], [0.044, 2.493, 19.506], [2.269, 3.084, 19.503], [2.117, 8.935, 19.478], [-5.197, 5.907, 19.512], [0.691, 6.1, 19.611], [0.845, 9.064, 21.97], [-1.336, 4.081, 20.755], [-1.389, 7.153, 21.344], [3.662, 6.835, 21.319], [2.832, 8.66, 21.346], [-0.203, 5.562, 21.336], [-0.143, 10.185, 23.497], [-1.517, 7.503, 23.346], [3.015, 10.836, 23.776], [-2.053, 12.109, 23.288], [-3.313, 9.522, 23.581], [1.098, 12.7, 23.672], [1.616, 8.158, 23.723], [-5.096, 11.446, 23.83], [-0.742, 14.686, 23.704], [1.389, 10.464, 25.79], [0.11, 7.925, 25.802], [-1.132, 5.37, 25.844], [-0.49, 12.375, 25.76], [-1.741, 9.839, 25.71], [-3.013, 7.294, 25.8], [-2.368, 14.288, 25.798], [-3.588, 11.762, 25.847], [-4.892, 9.181, 25.808], [-0.172, 10.156, 28.015], [-1.431, 7.589, 28.015], [2.975, 10.798, 28.015], [-2.06, 12.081, 28.015], [-3.319, 9.514, 28.015], [1.087, 12.723, 28.015], [1.716, 8.231, 28.015], [-5.207, 11.44, 28.015], [-0.802, 14.648, 28.015], [1.401, 10.477, 30.251], [0.143, 7.91, 30.251], [-1.116, 5.343, 30.251], [-0.487, 12.402, 30.251], [-1.746, 9.835, 30.251], [-3.004, 7.268, 30.251], [-2.375, 14.327, 30.251], [-3.634, 11.76, 30.251], [-4.892, 9.193, 30.251]]}, "notes_on_the_results": {"warnings": ["The lowest reconstruction that was found lies 0.07 J/m² below the bare slab to which the work to part is counted, but doesn't fit this cell. So the work may be up to that much too high. The searches were short, so there may be lower ones."]}, "run_times": ["search of a film's placings with PET-MAD (116 atoms): 150 s on 16 vCPUs (AMD EPYC).", "r²SCAN+rVV10 relaxation of a slab, 5 runs (36 to 116 atoms): 88 to 800 s each on 16 vCPUs (AMD EPYC, Intel Xeon).", "r²SCAN+rVV10 single point of a bare slab, 2 runs (80 atoms): 38 to 71 s each on 16 vCPUs (AMD EPYC, Intel Xeon).", "r²SCAN+rVV10 single point of a bare film in the DFT code, 2 runs (36 atoms): 27 to 31 s each on 16 vCPUs (AMD EPYC).", "r²SCAN+rVV10 single point of a joined cell, 2 runs (116 atoms): 113 to 168 s each on 16 vCPUs (Intel Xeon).", "r²SCAN+rVV10 single point of a crystal (20 atoms): 7 s on 16 vCPUs (AMD EPYC).", "HSE06 single point of a crystal (20 atoms): 34 s on 16 vCPUs (Intel Xeon).", "search of a film's placings with PET-MAD (116 atoms): 103 s on 16 vCPUs (AMD EPYC).", "r²SCAN+rVV10 relaxation of a joined cell (116 atoms): 977 s on 16 vCPUs (Intel Xeon).", "r²SCAN+rVV10 relaxation of a bare slab, 2 runs (80 atoms): 56 to 2,017 s each on 16 vCPUs (AMD EPYC, Intel Xeon).", "r²SCAN+rVV10 relaxation of a bare film in the DFT code, 2 runs (36 atoms): 59 to 148 s each on 16 vCPUs (AMD EPYC, Intel Xeon)."]}